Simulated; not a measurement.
{"formula": "CaSnIrO6", "space_group": "P-31c", "property": "Mössbauer parameters", "of": {"nucleus": "193Ir"}, "method": {"name": "r²SCAN", "program": "dft", "known_error": "These runs use the DFT code's usual PAW data, as the ground state did."}, "notes": ["The hyperfine field rests on the calculated magnetic order, leaves out its orbital and dipolar parts, which can be as large, and isn't given as a value. It has hardly been tested at this nucleus, and may be several times off.", "Spin–orbit coupling is left out, which can move the gradients at and beside Sn and Ir. In our tests it moved some heavy elements' by next to nothing, and Bi's in Bi₂Se₃ by over half.", "The gradients are those of the magnetic state, whose order, uneven filling of the orbitals or slight distortion can give a site a gradient or an asymmetry that the structure's symmetry forbids.", "The gradient at Ir depends on how its open d shell is filled, which spin–orbit coupling, left out here, can change. In our tests on four salts of Fe with nearly degenerate d orbitals, the splittings were mostly 1.6 to 3 times too large.", "The remaining notes are on the crystal's structure and ground state.", "The magnetic orders were compared without spin–orbit coupling, which is strong on Ir, and can change which is lowest.", "r²SCAN can choose the wrong magnetic order, or give one to a crystal that really has none."], "caution": "The crystal's structure or ground state is in some doubt; see the notes after the results.", "structure": {"cell": {"a": 5.291, "c": 9.866}, "sites": [["Ca", "2b", 0, 0, 0], ["Sn", "2c", "1/3", "2/3", 0.25], ["Ir", "2d", "2/3", "1/3", 0.25], ["O", "12i", 0.0196, 0.3752, 0.6412]], "relaxed_in": "r²SCAN", "starting_structure": "a calculated one from the Alexandria database"}, "values": {"sites": {"Ir": {"isomer_shift_mm_per_s": 0.88, "quadrupole_splitting_mm_per_s": 0.47, "Vzz_1e21_V_per_m2": 3.02, "asymmetry": 0.28, "Vzz_axis": "along c", "contact_hyperfine_field_T": null}}}, "ground_state": {"method": "r²SCAN", "program": "dft", "energy_above_hull_meV_per_atom": 42, "magnetic_order": "antiferromagnetic", "kind_of_order_is_decided_in_this_method": null}, "notes_on_the_results": {"notes": ["The parameters are for atoms at rest. Velocities are for the γ ray of 73 keV. The splitting has the sign of eQVzz, for the ground level's tabulated quadrupole moment Q of +751 mb (Stone, IAEA, INDC(NDS)-0833, 2021).", "At Ir the calculation gives a contact hyperfine field of size 83.1 T.", "By Löwdin's projections in the DFT code, Ir's d orbitals hold 6.53 electrons, and dxy + dx²−y² − (dxz + dyz)/2 − dz² is −0.03, with z along the axis of Vzz. These counts move charge from anions to cations, so they compare only between sites with like neighbours, and to about 0.03 electron. A positive imbalance makes Vzz more positive, but uneven p orbitals, which aren't counted, often outweigh it.", "The isomer shift is against Ir metal, from the density at the nucleus by a straight line that is fitted to the measured shifts of 7 sites. So few sites make the known error itself unsure, and five of them are complex ions, which we calculated in salts of our own choice.", "The remaining notes are on the crystal's structure and ground state.", "The magnetic order is undecided, since the states that were compared may fill their orbitals differently.", "Without a U, the gap in r²SCAN of a compound with moments on an open d shell can be several times too narrow.", "We don't give a verdict on whether the magnetic order is decided, which is in doubt."]}, "run_times": {"this_property": ["r²SCAN single point with electric field gradients (36 atoms, 90 k-points, spin-polarised): 30 s on 16 vCPUs (Intel Xeon).", "r²SCAN single point (36 atoms, 90 k-points, spin-polarised): 49 s on 16 vCPUs (AMD EPYC).", "Together these used 21 vCPU-minutes."]}}